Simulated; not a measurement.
{"formula": "IrAl5", "space_group": "I4/mcm", "property": "Bader charges", "method": {"name": "r²SCAN, with Bader's analysis of the density", "program": "our DFT code", "known_error": "In our tests on over 100 crystals, our DFT code's and VASP's mean charges of an element differed by 0.01 e in the median, and by about 0.3 e at most, in perchlorates, where our DFT code's match a calculation with all the electrons."}, "notes": ["Sites are numbered by element in the order of the structure's list, and are given only where an element's atoms differ by 0.05 e or more.", "A Bader charge is not an oxidation state: in a salt it's usually smaller, and in an alloy it also counts how the atoms share the space.", "Our own script averages the atoms' charges, and gives any maximum of the density on a bond between two like atoms of a non-metal or metalloid to those atoms.", "Electrons between the atoms, as in an electride, count as an atom's unless the density has a maximum there.", "The values leave out spin–orbit coupling."], "values": {"mean_charges_e": {"Ir": -5.74, "Al": 1.15}, "charges_of_unlike_sites_e": {"Al1": 1.74, "Al2": 1.0}, "mean_basin_volumes_Å3": {"Ir": 41.2, "Al": 11.7}}, "structure": {"cell": {"a": 6.421, "c": 9.661}, "sites": [["Ir", "4a", 0, 0, 0.25], ["Al", "4c", 0, 0, 0], ["Al", "16l", 0.153, 0.653, 0.145]], "relaxed_in": "r²SCAN", "starting_structure": "a calculated one from the Alexandria database"}, "ground_state": {"method": "r²SCAN", "program": "our DFT code", "energy_above_hull_meV_per_atom": 10, "magnetic_order": "none"}, "run_times": {"this_property": ["Our DFT code, r²SCAN single point with Bader charges (12 atoms, 432 k-points): 29 s on 4 vCPUs (AMD EPYC)."]}}